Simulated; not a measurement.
{"formula": "BaLaGa3O7", "space_group": "Cmm2", "property": "spin–orbit splittings at the band edges", "method": {"name": "r²SCAN with spin–orbit coupling", "program": "dft", "known_error": "In our tests on 11 semiconductors with no atom heavier than tellurium, r²SCAN's split-off energies were typically 5% under the measured ones (in Carrier and Wei, arXiv:cond-mat/0403409), while its gaps are usually too narrow, and its spin splittings have had only one test against measurement (Sakano et al., arXiv:1205.3005)."}, "notes": ["The bands, and so the gap, were made self-consistent with spin–orbit coupling, with no atom moved.", "The remaining notes are on the crystal's structure and ground state.", "The gap in r²SCAN is typically 20 to 30% too narrow, by our tests."], "values": {"r²SCAN_gap_without_the_coupling_eV": 4.05, "r²SCAN_gap_with_the_coupling_eV": 4.04, "valence_top_at": "Γ", "conduction_bottom_at": "Γ", "valence_spin_splitting_meV": 0, "valence_spin_splitting_coefficient_α_eV_Å": "under 0.05", "conduction_spin_splitting_meV": 0, "conduction_spin_splitting_coefficient_α_eV_Å": "under 0.05"}, "structure": {"cell": {"a": 11.473, "b": 11.628, "c": 5.42}, "sites": [["Ba", "4e", 0, 0.1625, 0], ["La", "4d", 0.3384, 0, 0.0168], ["Ga", "4c", 0.25, 0.25, 0.498], ["Ga", "4d", 0.1488, 0, 0.4743], ["Ga", "4e", 0, 0.3609, 0.5368], ["O", "2a", 0, 0, 0.3565], ["O", "2b", 0, 0.5, 0.7061], ["O", "4d", 0.1596, 0, 0.8051], ["O", "4e", 0, 0.3748, 0.2037], ["O", "8f", 0.1274, 0.2955, 0.6927], ["O", "8f", 0.2166, 0.123, 0.3021]], "relaxed_in": "r²SCAN", "starting_structure": "a calculated one from the Alexandria database"}, "ground_state": {"method": "r²SCAN", "program": "dft", "energy_above_hull_meV_per_atom": 0, "magnetic_order": "none"}, "notes_on_the_results": {"notes": ["Without the coupling, neither edge is a threefold level that lies clear of the other bands, so no split-off energy is given.", "Spins at the valence edge: the band's two branches lie within 1 meV of each other. Near Γ they have no splitting that is linear in k, or one with a coefficient under 0.05 eV Å. The fit gives about 0.024, which is too small to be resolved here.", "Spins at the conduction edge: the band's two branches lie within 1 meV of each other. Near Γ they have no splitting that is linear in k, or one with a coefficient under 0.05 eV Å."]}, "run_times": {"this_property": ["r²SCAN+SOC single point with band energies (24 atoms, 24 k-points, with a search for the band edges over many further k-points): 70 s on 16 vCPUs (AMD EPYC)."]}}